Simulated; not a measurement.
{"reaction": "TaCl5(NMe3) → TaCl5 + NMe3", "what": "Loss of NMe3 from pentachloro(trimethylamine)tantalum as a neutral molecule, in the gas", "ligands": {"NMe3": "trimethylamine"}, "about": "Each species is calculated as one uncharged molecule in vacuum, in its lowest form found, whatever its form in a real solid, liquid or vapour. Molecules are chosen to fill series, and some have never been made.", "series": ["Loss of NMe3 from MCl5(NMe3) as a neutral molecule, in the gas", "Loss of L from TaCl5L as a neutral molecule, in the gas"], "method": {"program": "The DFT code, in Gaussian basis sets, with all electrons and scalar relativity (X2C).", "structures": "Shapes, conformers and spins were searched with the learned potential OrbMol-v2. The lowest few of each spin were then relaxed in PBE0-D3(BJ), which also gave the harmonic vibrations. That used x2c-TZVPPall on C and H, and the energies' basis on other atoms.", "energies": "Single points on those structures, each with a search for lower electronic states, in x2c-TZVPPall (quadruple zeta from K on) with added diffuse functions, and with no counterpoise correction. Open shells are unrestricted, and so is a singlet where that lowers it. Each species has the spin that is lowest in ωB97M-V, which is the main method. ωB97M(2) is a double hybrid.", "CCSD(T)": "On restricted Hartree–Fock orbitals, in x2c-TZVPPall, plus MP2's change on going to x2c-QZVPPall with added diffuse functions. Hf to Hg instead have cc-pwCVTZ-PP and cc-pwCVQZ-PP, with core potentials. The valence is correlated, with any shells just under it, and the rest is frozen. It isn't extrapolated to a complete basis.", "thermal_terms": "An ideal gas at 1 bar, of rigid rotors with PBE0-D3(BJ)'s unscaled harmonic vibrations. The entropy of modes under about 100 cm⁻¹ is damped by Grimme's formula. Only one conformer counts, so entropies and free energies of floppy molecules are rough. All the methods share these terms, and the spin–orbit shift.", "charges_and_bond_orders": "Intrinsic charges and spin populations come from the DFT code's own form of intrinsic atomic orbitals, and bond orders are Wiberg–Mayer indices in similar orbitals.", "spin_orbit_coupling": "Its shift is that of self-consistent two-component PBE0, in a triple-zeta basis with spin–orbit core potentials on heavy atoms. A light degenerate radical has its first-order lowering instead, and a free F, Cl or Br atom has its hydride's shift plus that lowering (an atom's from the DFT code's built-in PBE atom)."}, "check_against_measurements": "This reaction counts as unchecked, as the check had too few cases like it. On 25 measured binding enthalpies of neutral ligands (mostly CO on transition metals, and amines and ethers on group 13), ωB97M-V is off by a mean of 13 kJ/mol (12%), and misses the marks that were set beforehand.", "check_of_the_search": "Of 139 random reactions that were searched again, with 2.5 times the effort and other random starts, 0 of 263 species and 2 of 32 saddles came out over 4 kJ/mol lower. The largest fall in a barrier was 41 kJ/mol (13%). The reaction enthalpies moved by a mean of 0.1 kJ/mol (0.04%). That leaves out 1 whose repeat hadn't ended.", "products_less_reactants": {"enthalpy_at_298_K_kJ_per_mol": {"ωB97M-V": 102.8, "PBE0-D3(BJ)": 93.0, "r²SCAN-D4": 89.1, "ωB97M(2)": 109.6, "CCSD(T)": 109.3}, "agreement": "The 5 values agree on its sign. They span 20 kJ/mol, or 20% of ωB97M-V's.", "its_parts_kJ_per_mol": {"ωB97M-V electronic energy": 113.9, "spin–orbit shift": -0.5, "PBE0-D3(BJ) zero-point energy": -11.5, "heating to 298 K": 0.9}, "PBE0-D3(BJ)_entropy_at_298_K_J_per_mol_K": 167, "ωB97M-V_Gibbs_energy_at_1_bar_kJ_per_mol": {"298 K": 53, "500 K": 19, "700 K": -14}, "D3(BJ)_dispersion's_part_of_PBE0's_value_kJ_per_mol": 31.9}, "the_broken_bond_in_PBE0-D3(BJ)": {"ligand": "NMe3", "distances_Å": {"Ta–N": 2.491}, "bond_order": 0.32, "relaxed_force_constant_N_per_m": 63, "ligand's_intrinsic_charge_e": 0.2, "ligand's_Bader_charge_e": 0.11, "electronic_energy_to_part_the_unrelaxed_fragments_kJ_per_mol": 167, "their_relaxation_afterwards_kJ_per_mol": {"the rest": -52, "the ligand": -10}}, "ceilings_on_the_rate": {"method": "A rough ceiling, as no path was searched: the equilibrium constant, times the rate at which the two products would rejoin if every collision of hard spheres 5 Å across did so, and at most kT/h. A barrier to rejoining, a change of spin or the need to line up makes the real rate lower, perhaps by powers of ten. It's the forward rate alone, in the high-pressure limit, so a small molecule at a reactor's pressure can be far slower, and a surface far faster. The rates aren't checked against measurements, and an error of 10 kJ/mol changes one 8-fold at 300 °C. The methods share their entropies, whose error can be tenfold too, and isn't in the spread.", "200 °C": {"log10_of_the_rate_per_s": {"ωB97M-V": 7.1, "PBE0-D3(BJ)": 8.2, "r²SCAN-D4": 8.6, "ωB97M(2)": 6.4, "CCSD(T)": 6.4}, "spread_across_methods_in_powers_of_ten": 2.3, "in_ωB97M-V": {"set_by": "the products' parting", "ΔH_kJ_per_mol": 100, "log10_of_the_prefactor_of_exp(−ΔH/RT)_per_s": 18.2}}, "300 °C": {"log10_of_the_rate_per_s": {"ωB97M-V": 9.1, "PBE0-D3(BJ)": 10.0, "r²SCAN-D4": 10.3, "ωB97M(2)": 8.4, "CCSD(T)": 8.5}, "spread_across_methods_in_powers_of_ten": 1.9, "in_ωB97M-V": {"set_by": "the products' parting", "ΔH_kJ_per_mol": 99, "log10_of_the_prefactor_of_exp(−ΔH/RT)_per_s": 18.1}}, "400 °C": {"log10_of_the_rate_per_s": {"ωB97M-V": 10.4, "PBE0-D3(BJ)": 11.2, "r²SCAN-D4": 11.5, "ωB97M(2)": 9.9, "CCSD(T)": 9.9}, "spread_across_methods_in_powers_of_ten": 1.6, "in_ωB97M-V": {"set_by": "the products' parting", "ΔH_kJ_per_mol": 97, "log10_of_the_prefactor_of_exp(−ΔH/RT)_per_s": 18.0}}}, "species": [{"species": "TaCl5(NMe3)", "name": "pentachloro(trimethylamine)tantalum", "formula": "C3H9Cl5NTa", "spin": "singlet", "starts_relaxed": {"by the learned potential": 40, "by DFT, until clearly higher": 1}, "in_PBE0-D3(BJ)": {"bonds_to_the_centre": [{"ligand": "Cl", "count": 4, "distances_Å": {"Ta–Cl": 2.331}, "bond_order": 0.9, "relaxed_force_constant_N_per_m": 204, "ligand's_intrinsic_charge_e": -0.33}, {"ligand": "Cl", "count": 1, "distances_Å": {"Ta–Cl": 2.269}, "bond_order": 1.08, "relaxed_force_constant_N_per_m": 261, "ligand's_intrinsic_charge_e": -0.23}, {"ligand": "NMe3", "count": 1, "distances_Å": {"Ta–N": 2.491}, "bond_order": 0.32, "relaxed_force_constant_N_per_m": 63, "ligand's_intrinsic_charge_e": 0.2}], "angles_degrees": {"Cl–Ta–Cl": [88, 91, 94, 95, 96, 169, 170], "Cl–Ta–N": [81, 85, 89, 176]}, "centre's_charge_e": {"intrinsic": 1.32, "Bader": 2.66}, "dipole_moment_D": 4.99, "highest_filled_level_eV": -8.42, "orbital_gap_eV": 5.27, "zero_point_energy_kJ_per_mol": 344.6, "entropy_at_298_K_J_per_mol_K": 519, "strongest_harmonic_infrared_bands_[cm⁻¹,km/mol]": [[355, 295], [368, 57], [398, 60], [1517, 52], [3046, 98]], "atoms_Å": "Ta 0.000 0.000 0.000; Cl -0.802 2.075 -0.695; Cl 1.342 1.021 1.600; Cl 1.614 -0.089 -1.593; Cl -1.605 -1.097 -1.275; Cl 0.523 -2.045 0.976; C -1.925 -0.904 2.560; N -1.834 0.263 1.665; C -3.150 0.421 1.015; C -1.636 1.455 2.514; H -2.744 -0.753 3.271; H -0.992 -1.026 3.105; H -2.114 -1.802 1.977; H -3.124 1.260 0.325; H -3.405 -0.482 0.469; H -3.908 0.605 1.783; H -2.500 1.570 3.175; H -1.538 2.340 1.890; H -0.738 1.340 3.112"}}, {"species": "TaCl5", "name": "tantalum pentachloride", "formula": "Cl5Ta", "spin": "singlet", "starts_relaxed": {"by the learned potential": 16, "by DFT, until clearly higher": 3}, "in_PBE0-D3(BJ)": {"bonds_to_the_centre": [{"ligand": "Cl", "count": 3, "distances_Å": {"Ta–Cl": 2.264}, "bond_order": 1.07, "relaxed_force_constant_N_per_m": 247, "ligand's_intrinsic_charge_e": -0.23}, {"ligand": "Cl", "count": 2, "distances_Å": {"Ta–Cl": 2.313}, "bond_order": 0.95, "relaxed_force_constant_N_per_m": 227, "ligand's_intrinsic_charge_e": -0.3}], "angles_degrees": {"Cl–Ta–Cl": [90, 120, 180]}, "centre's_charge_e": {"intrinsic": 1.3, "Bader": 2.6}, "dipole_moment_D": 0.01, "highest_filled_level_eV": -9.15, "orbital_gap_eV": 5.49, "zero_point_energy_kJ_per_mol": 17.2, "entropy_at_298_K_J_per_mol_K": 399, "strongest_harmonic_infrared_bands_[cm⁻¹,km/mol]": [[140, 9], [166, 10], [371, 182], [409, 194]], "atoms_Å": "Ta 0.000 0.000 0.000; Cl -1.525 -1.192 -1.175; Cl 1.696 -1.302 -0.883; Cl 0.947 1.844 -0.910; Cl -1.696 1.304 0.880; Cl 0.581 -0.656 2.087"}}, {"species": "NMe3", "name": "trimethylamine", "formula": "C3H9N", "smiles": "CN(C)C", "spin": "singlet"}], "run_times": ["search over shapes, conformers and spins, with the learned potential OrbMol-v2, 3 runs (6 to 19 atoms): 17 to 147 s each on 4 vCPUs (AMD EPYC).", "PBE0-D3(BJ) relaxations and vibrations, in the DFT code (19 atoms): 282 s on 16 vCPUs (AMD EPYC).", "single points in four functionals, with PBE0's charges and bond orders, in the DFT code (19 atoms): 169 s on 16 vCPUs (AMD EPYC).", "PBE0-D3(BJ) relaxations and vibrations, in the DFT code, 2 runs (6 to 13 atoms): 19 to 386 s each on 4 vCPUs (AMD EPYC).", "single points in four functionals, with PBE0's charges and bond orders, in the DFT code, 2 runs (6 to 13 atoms): 40 to 61 s each on 4 vCPUs (AMD EPYC).", "PBE0 single points without and with spin–orbit coupling, in the DFT code (19 atoms): 45 s on 8 vCPUs (AMD EPYC).", "CCSD(T) in a triple-zeta basis, and MP2 in a quadruple-zeta one, in the DFT code (19 atoms): 34 s on one H200.", "PBE0 single points without and with spin–orbit coupling, in the DFT code, 2 runs (6 to 13 atoms): 5 to 8 s each on 4 vCPUs (AMD EPYC).", "CCSD(T) in a triple-zeta basis, and MP2 in a quadruple-zeta one, in the DFT code (6 atoms): 49 s on 16 vCPUs (AMD EPYC).", "CCSD(T) in a triple-zeta basis, and MP2 in a quadruple-zeta one, in the DFT code (13 atoms): 22 s on 8 vCPUs (AMD EPYC).", "PBE0-D3(BJ) single points of the two unrelaxed fragments, in the DFT code (6 atoms): 28 s on 8 vCPUs (AMD EPYC)."]}